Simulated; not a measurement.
{"material": "amorphous SiO₂/largely crystalline HfO₂ with an oxide layer of 50% Gd and 50% Ge", "family": "dipole layers between amorphous silica and largely crystalline hafnia", "design": {"dopant": "Ge", "codopant": "Gd", "share": 50}, "added_cations_1e14_per_cm2": {"Gd": 3.63, "Ge": 3.63}, "method": "Learned potentials made this structure. NEP89 quenched the two films, and PET-MAD relaxed them, and then, with every mass set to 25 u, melted the middle of the stack at 5000 K, held it at 3200 K for 4.5 ps, cooled it to 1400 K in 9 ps and then to 100 K, and relaxed it. r²SCAN in VASP at 420 eV (PAW, Γ point, dipole correction) then relaxed it for up to 12 steps, towards 0.12 eV/Å. Atoms tagged 0 stayed where the potentials put them, and those tagged 2 moved as one body. A threshold shift is the vacuum step of a blank, which is the same stack with a layer of HfO₂, less this stack's. The learned potential is poor for open 4f shells, so it melted Y in place of Gd, and only the DFT relaxation tells the two apart. There Gd is trivalent, with its 4f electrons held in the core, so their levels are left out of the gap. Our DFT code has no PAW file of Eu, Gd or Yb with 4f in the core, so VASP calculated these cells. The undoped ones are our DFT code's.", "check_against_measurements": "This method missed its check: for six elements, differences between mean shifts were 0.32 V off, where 0.25 was allowed and predicting no change gives 0.44. That supports a large change's direction, and not its size. The other quantities are unchecked. Measured with Gd alone, in other stacks: about −0.35 V from a cap of unknown dose, though +0.11 V without the gate's silicon overlayer (Caraveo-Frescas et al., Applied Physics Letters, 2012). No measured shift was compared for Ge.", "limits": "There is no silicon channel, gate metal or fixed charge, and the layer was put at the interface by hand. The potentials have no explicit long-range electrostatics. PET-MAD's energies favour large dipoles more than r²SCAN's do, so it probably exaggerates differences between layers. The slab's free faces can set its gap. The melt's height is fixed by an assumed volume for each oxide, which the added thickness mostly repeats.", "note": "This is one small glass. Its step scatters from glass to glass by 0.6 to 1.2 V, depending on the layer, so only the mean of many is a prediction. A state's shares are of its weight inside VASP's PAW spheres, and another division would give other shares.", "zero_of_the_shifts": "The blank only adds HfO₂ to HfO₂, which should shift nothing, yet its vacuum step lies 0.26 ± 0.05 V from that of the stack with no layer, for an unknown cause. So the zero of these shifts is unsure by about that much, and those from the blank were mostly more negative than the measured ones.", "threshold_shift_of_all_cells_V": {"mean": -0.28, "standard_error": 0.069, "cells": 125, "mean_from_the_stack_with_no_layer": -0.024}, "r2SCAN": {"vacuum_step_hafnia_less_silica_eV": -1.279, "slab_gap_eV": 3.983, "highest_filled_state_shares": {"O": 0.94, "Si": 0.0, "Hf": 0.06, "Ge": 0.0, "Gd": 0.0}, "lowest_empty_state_shares": {"O": 0.18, "Si": 0.0, "Hf": 0.82, "Ge": 0.0, "Gd": 0.0}, "threshold_shift_V": -0.645, "largest_force_left_eV_per_angstrom": 0.108, "dopants": {"Gd": {"effective_coordination_number": 5.58, "oxygen_bond_angstrom": 2.314, "share_of_its_oxygens_on_Si": 0.29, "share_of_its_oxygens_on_Hf": 0.65}, "Ge": {"effective_coordination_number": 3.98, "oxygen_bond_angstrom": 1.749, "share_of_its_oxygens_on_Si": 0.47, "share_of_its_oxygens_on_Hf": 0.27}}, "Si_O_Si_bridges": 41, "oxygens_on_one_Si": 14, "O_O_bonds": 0}, "structure_from_the_learned_potentials": {"cell_angstrom": [10.5, 10.5, 29.0], "elements": "O O O O O Si O Si O O O O Si O Si O Si O Si O O O O Si O Si Si Si O Si O O O Si O Si Si O Si Si O O Si O O Si O Si O O O O O O O Si Si O O O O Si O O O O O O Si O O Si O O O O Hf O Hf Hf Hf Hf O O O O O O O Hf O O O O O O Hf O Hf Hf O O O O O O Hf O O O O Hf O Hf O O O Hf O Hf O O O O Hf O O O O O Hf Hf Hf O O Hf Hf O O Hf O Hf Hf Hf Ge O Ge O O O O O O O O Gd O O Gd Ge O Gd Ge O Gd O", "tags": "1110100010101001100111111110100100011111110100100011001110100000010000101121112222212122212111212212111121221121212122222211221222121111121121121111111111111111111111", "positions_angstrom": [[5.21, 0.675, 10.712], [2.087, 7.842, 9.863], [5.271, 6.68, 10.735], [7.817, 4.798, 7.953], [10.194, 4.205, 12.38], [1.522, 1.25, 6.202], [5.402, 3.393, 7.696], [4.64, 0.647, 6.334], [0.558, 7.641, 14.583], [2.52, 8.545, 5.382], [4.174, 4.514, 9.756], [1.077, 5.396, 6.683], [4.896, 10.387, 9.358], [9.558, 6.74, 7.914], [8.636, 4.002, 6.797], [9.571, 1.054, 9.449], [6.438, 7.686, 10.208], [3.071, 0.876, 6.088], [10.462, 2.067, 8.556], [5.794, 8.982, 9.474], [4.311, 3.958, 15.995], [7.452, 6.852, 9.3], [8.036, 2.392, 11.176], [9.21, 4.831, 13.528], [1.572, 5.034, 10.926], [1.316, 8.22, 11.24], [10.222, 1.178, 13.909], [1.106, 8.886, 6.1], [8.928, 6.393, 13.23], [4.436, 5.568, 5.701], [0.708, 10.421, 5.64], [0.434, 3.041, 9.838], [4.964, 9.688, 5.7], [10.241, 6.297, 6.495], [1.336, 2.779, 5.597], [8.44, 4.519, 16.348], [4.952, 5.123, 11.032], [8.828, 0.988, 14.63], [7.065, 3.13, 12.244], [9.095, 1.173, 11.018], [3.97, 5.006, 12.324], [9.46, 5.199, 10.097], [2.011, 4.146, 6.229], [10.155, 1.324, 12.264], [1.316, 8.785, 7.726], [4.153, 4.334, 8.181], [6.214, 2.115, 13.181], [5.995, 3.208, 6.172], [0.04, 7.7, 5.717], [4.352, 5.691, 7.322], [8.664, 5.281, 17.785], [8.917, 9.04, 13.33], [7.597, 3.036, 6.066], [9.241, 5.176, 5.828], [3.286, 10.053, 9.376], [0.133, 4.318, 10.789], [8.758, 8.809, 11.74], [9.753, 3.099, 7.538], [10.165, 8.189, 11.13], [5.626, 4.54, 5.307], [3.855, 8.33, 7.621], [4.02, 8.399, 5.992], [4.667, 7.1, 5.255], [5.421, 1.825, 5.568], [1.115, 1.322, 7.747], [8.36, 10.261, 11.17], [2.792, 3.655, 7.582], [5.012, 0.698, 7.918], [2.661, 8.774, 8.644], [3.067, 4.83, 5.187], [2.217, 2.564, 16.661], [8.626, 5.834, 8.883], [3.949, 6.597, 15.112], [5.656, 0.434, 20.12], [2.154, 1.992, 23.811], [0.414, 1.026, 18.314], [2.565, 7.442, 18.436], [7.957, 2.675, 19.471], [7.404, 8.39, 23.384], [2.152, 5.804, 22.289], [0.403, 8.391, 23.387], [0.404, 3.14, 23.387], [7.404, 6.917, 21.996], [0.516, 2.402, 14.694], [0.403, 9.642, 21.802], [5.982, 7.689, 16.639], [0.404, 1.668, 21.997], [5.654, 7.245, 23.811], [0.404, 4.391, 21.804], [4.34, 2.351, 17.345], [9.151, 9.684, 23.758], [6.919, 4.769, 15.922], [2.446, 8.303, 16.627], [1.737, 9.704, 11.729], [9.152, 1.992, 23.81], [2.882, 3.031, 19.354], [3.904, 8.39, 23.388], [7.402, 1.667, 21.996], [5.163, 5.767, 16.365], [5.652, 5.803, 22.289], [0.277, 3.673, 18.432], [3.956, 5.967, 18.013], [5.405, 3.75, 18.577], [3.658, 0.522, 17.911], [2.153, 7.243, 23.813], [0.759, 10.436, 14.266], [5.652, 0.554, 22.286], [9.153, 7.243, 23.812], [6.45, 9.971, 15.36], [2.033, 5.791, 19.887], [3.901, 4.39, 21.805], [0.349, 9.706, 19.629], [7.403, 9.641, 21.801], [1.973, 6.665, 15.451], [3.901, 9.64, 21.803], [4.305, 8.555, 18.525], [2.151, 9.685, 23.761], [2.152, 0.555, 22.287], [0.403, 6.918, 21.998], [9.153, 0.555, 22.285], [5.653, 1.994, 23.811], [5.652, 4.435, 23.763], [7.836, 9.733, 17.862], [9.196, 0.268, 20.166], [7.403, 3.139, 23.387], [3.903, 1.668, 21.998], [3.591, 9.49, 14.008], [3.903, 6.916, 22.0], [7.401, 4.39, 21.804], [2.15, 4.434, 23.764], [7.349, 0.79, 19.102], [9.153, 5.804, 22.288], [3.98, 4.735, 19.625], [9.063, 5.566, 20.199], [2.191, 8.793, 19.868], [3.837, 10.061, 19.635], [10.493, 5.799, 18.786], [9.152, 4.433, 23.76], [1.97, 0.654, 20.222], [0.273, 2.36, 16.808], [5.654, 9.685, 23.76], [1.081, 2.459, 19.803], [7.396, 4.495, 19.61], [3.903, 3.139, 23.388], [9.378, 7.711, 14.336], [9.541, 4.894, 15.154], [2.195, 10.287, 13.309], [1.969, 7.253, 12.384], [4.532, 1.403, 15.475], [2.984, 1.359, 12.998], [1.92, 5.006, 14.036], [7.898, 3.897, 13.413], [8.622, 7.835, 15.887], [7.348, 8.041, 11.506], [5.74, 5.595, 20.228], [4.287, 9.556, 16.236], [6.287, 1.51, 17.519], [6.237, 4.221, 11.389], [4.993, 0.418, 12.79], [2.31, 5.554, 12.419], [0.139, 7.839, 18.835], [2.86, 2.935, 14.615], [7.296, 8.839, 16.453], [8.743, 2.927, 16.562], [6.977, 1.707, 15.421], [1.282, 5.997, 17.187]]}, "structure_after_r2SCAN": {"cell_angstrom": [10.5, 10.5, 29.0], "elements": "O O O O O Si O Si O O O O Si O Si O Si O Si O O O O Si O Si Si Si O Si O O O Si O Si Si O Si Si O O Si O O Si O Si O O O O O O O Si Si O O O O Si O O O O O O Si O O Si O O O O Hf O Hf Hf Hf Hf O O O O O O O Hf O O O O O O Hf O Hf Hf O O O O O O Hf O O O O Hf O Hf O O O Hf O Hf O O O O Hf O O O O O Hf Hf Hf O O Hf Hf O O Hf O Hf Hf Hf Ge O Ge O O O O O O O O Gd O O Gd Ge O Gd Ge O Gd O", "tags": "1110100010101001100111111110100100011111110100100011001110100000010000101121112222212122212111212212111121221121212122222211221222121111121121121111111111111111111111", "positions_angstrom": [[5.266, 0.62, 10.716], [2.067, 7.823, 9.83], [5.207, 6.725, 10.66], [7.817, 4.798, 7.953], [10.252, 4.221, 12.319], [1.522, 1.25, 6.202], [5.402, 3.393, 7.696], [4.64, 0.647, 6.334], [0.512, 7.712, 14.488], [2.52, 8.545, 5.382], [4.187, 4.493, 9.756], [1.077, 5.396, 6.683], [4.911, 10.384, 9.349], [9.558, 6.74, 7.914], [8.636, 4.002, 6.797], [9.521, 1.072, 9.401], [6.407, 7.702, 10.161], [3.071, 0.876, 6.088], [10.462, 2.067, 8.556], [5.81, 8.98, 9.378], [4.369, 3.99, 15.791], [7.456, 6.843, 9.318], [7.966, 2.434, 11.08], [9.256, 4.855, 13.442], [1.596, 5.071, 10.835], [1.217, 8.251, 11.146], [10.21, 1.207, 13.824], [1.106, 8.886, 6.1], [8.922, 6.402, 13.106], [4.436, 5.568, 5.701], [0.708, 10.421, 5.64], [0.461, 3.022, 9.825], [4.964, 9.688, 5.7], [10.241, 6.297, 6.495], [1.336, 2.779, 5.597], [8.417, 4.629, 16.206], [4.933, 5.174, 11.011], [8.872, 0.991, 14.649], [7.054, 3.195, 12.183], [9.01, 1.2, 10.949], [3.938, 5.068, 12.293], [9.467, 5.174, 10.069], [2.011, 4.146, 6.229], [10.061, 1.355, 12.19], [1.316, 8.785, 7.726], [4.153, 4.334, 8.181], [6.155, 2.22, 13.105], [5.995, 3.208, 6.172], [0.04, 7.7, 5.717], [4.352, 5.691, 7.322], [8.64, 5.381, 17.639], [8.911, 9.084, 13.228], [7.597, 3.036, 6.066], [9.241, 5.176, 5.828], [3.301, 10.04, 9.385], [0.17, 4.323, 10.734], [8.691, 8.839, 11.652], [9.753, 3.099, 7.538], [10.068, 8.191, 11.003], [5.626, 4.54, 5.307], [3.855, 8.33, 7.621], [4.02, 8.399, 5.992], [4.667, 7.1, 5.255], [5.421, 1.825, 5.568], [1.115, 1.322, 7.747], [8.271, 10.289, 11.094], [2.792, 3.655, 7.582], [5.012, 0.698, 7.918], [2.661, 8.774, 8.644], [3.067, 4.83, 5.187], [2.192, 2.688, 16.478], [8.626, 5.834, 8.883], [3.884, 6.648, 14.978], [5.596, 0.504, 19.923], [2.102, 2.055, 23.591], [0.382, 1.111, 18.099], [2.53, 7.498, 18.295], [7.858, 2.754, 19.253], [7.352, 8.453, 23.164], [2.1, 5.867, 22.069], [0.351, 8.454, 23.167], [0.352, 3.203, 23.166], [7.352, 6.98, 21.776], [0.489, 2.484, 14.524], [0.351, 9.705, 21.582], [5.902, 7.789, 16.436], [0.352, 1.732, 21.777], [5.602, 7.308, 23.59], [0.352, 4.454, 21.584], [4.28, 2.409, 17.155], [9.099, 9.747, 23.538], [6.918, 4.925, 15.748], [2.366, 8.361, 16.506], [1.577, 9.758, 11.591], [9.1, 2.055, 23.59], [2.812, 3.108, 19.185], [3.852, 8.453, 23.168], [7.35, 1.73, 21.776], [5.116, 5.827, 16.201], [5.601, 5.866, 22.068], [0.243, 3.75, 18.255], [3.917, 6.035, 17.832], [5.333, 3.821, 18.362], [3.579, 0.6, 17.748], [2.101, 7.306, 23.593], [0.792, 10.508, 14.149], [5.6, 0.617, 22.066], [9.101, 7.306, 23.592], [6.404, 10.043, 15.075], [2.029, 5.878, 19.737], [3.849, 4.453, 21.585], [0.296, 9.777, 19.42], [7.351, 9.704, 21.58], [1.922, 6.736, 15.344], [3.849, 9.703, 21.583], [4.256, 8.617, 18.373], [2.099, 9.748, 23.541], [2.1, 0.618, 22.067], [0.352, 6.981, 21.777], [9.101, 0.618, 22.065], [5.601, 2.057, 23.591], [5.6, 4.498, 23.543], [7.757, 9.857, 17.617], [9.155, 0.368, 19.95], [7.351, 3.202, 23.167], [3.851, 1.731, 21.778], [3.514, 9.458, 13.859], [3.851, 6.979, 21.78], [7.349, 4.454, 21.583], [2.098, 4.498, 23.543], [7.289, 0.859, 18.925], [9.102, 5.867, 22.068], [3.935, 4.789, 19.429], [9.01, 5.621, 20.019], [2.125, 8.889, 19.656], [3.777, 10.135, 19.448], [10.44, 5.876, 18.633], [9.101, 4.496, 23.54], [1.914, 0.729, 20.02], [0.25, 2.454, 16.624], [5.602, 9.748, 23.54], [1.02, 2.514, 19.61], [7.346, 4.579, 19.423], [3.851, 3.202, 23.168], [9.341, 7.731, 14.219], [9.579, 4.983, 15.064], [2.183, 10.332, 13.123], [1.873, 7.318, 12.316], [4.461, 1.42, 15.315], [3.035, 1.356, 12.821], [1.846, 5.086, 13.942], [7.977, 3.865, 13.352], [8.538, 7.858, 15.744], [7.265, 8.081, 11.487], [5.686, 5.653, 20.022], [4.222, 9.6, 16.098], [6.202, 1.56, 17.36], [6.267, 4.362, 11.397], [5.094, 0.337, 12.83], [2.275, 5.636, 12.341], [0.065, 7.897, 18.692], [2.876, 2.996, 14.394], [7.227, 8.93, 16.221], [8.714, 3.036, 16.415], [6.982, 1.837, 15.304], [1.247, 6.056, 17.065]]}, "run_times": ["melt and quench of 2 cells with the learned potential PET-MAD, 64 runs (166 atoms): 2,104 to 4,694 s each on 4 vCPUs (AMD EPYC, Intel Xeon).", "r²SCAN relaxation in VASP, 128 runs (166 atoms): 551 to 18,823 s each on 16 vCPUs (AMD EPYC, Intel Xeon).", "HSE06 single point in VASP, 4 runs (166 atoms): 1,430 to 2,333 s each on 16 vCPUs (AMD EPYC, Intel Xeon)."]}